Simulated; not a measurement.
{"formula": "Hf2RhIrAs2", "space_group": "Pm", "property": "point defect", "of": {"defect": "Ge on As's site", "site": ["As", "1b", 0.6249, 0.5, 0.3752]}, "method": {"name": "HSE06 supercell at one k-point, with the atoms held where r²SCAN left them after a search in PBEsol, and corrected for its size", "program": "VASP 6.6.1, with our DFT code for the band gap and the permittivities, and pydefect 0.10.1 for the correction"}, "notes": ["This method can miss carriers that trap themselves on low-spin Co in its oxides, so it may miss one on Ir and Rh here, and a shallow level may in truth be deep.", "Only the nearest neighbours are listed, so longer bonds may be left out.", "A shallow level's depth isn't the hybrid's own, since the model takes its mass and permittivity from the study in r²SCAN.", "The remaining notes are on the crystal's structure and ground state.", "The ground state's band edges weren't searched for again with spin–orbit coupling, so its gap with that may be too wide. The ground state's two gaps alone don't show whether spin–orbit coupling has inverted the bands."], "caution": "Some of these results are doubtful; see the notes after them.", "structure": {"cell": {"a": 7.436, "b": 4.293, "c": 14.236, "beta": 100.03}, "sites": [["Hf", "1a", 0, 0, 0], ["Hf", "1a", 0.2478, 0, 0.7499], ["Hf", "1a", 0.4981, 0, 0.5008], ["Hf", "1a", 0.7495, 0, 0.2484], ["Hf", "1b", 0.0023, 0.5, 0.5011], ["Hf", "1b", 0.2491, 0.5, 0.2484], ["Hf", "1b", 0.5, 0.5, 0.0011], ["Hf", "1b", 0.7522, 0.5, 0.7512], ["Rh", "1a", 0.1869, 0, 0.5631], ["Rh", "1a", 0.6876, 0, 0.0611], ["Rh", "1a", 0.9374, 0, 0.8135], ["Rh", "1b", 0.1862, 0.5, 0.0614], ["Ir", "1a", 0.4377, 0, 0.3128], ["Ir", "1b", 0.438, 0.5, 0.8132], ["Ir", "1b", 0.6882, 0.5, 0.5628], ["Ir", "1b", 0.9372, 0.5, 0.3131], ["As", "1a", 0.125, 0, 0.3754], ["As", "1a", 0.3744, 0, 0.124], ["As", "1a", 0.6254, 0, 0.8753], ["As", "1a", 0.8756, 0, 0.6258], ["As", "1b", 0.1244, 0.5, 0.8752], ["As", "1b", 0.3746, 0.5, 0.6255], ["As", "1b", 0.6249, 0.5, 0.3752], ["As", "1b", 0.8745, 0.5, 0.1241]], "relaxed_in": "r²SCAN", "starting_structure": "a calculated one from the Open Quantum Materials Database"}, "values": {"host_band_gap_eV": 0.56, "stable_charges": [0, -1], "transition_levels": [{"charges": "0/-1", "above_valence_band_eV": 0.01, "below_conduction_band_eV": 0.55, "kind": "shallow acceptor"}]}, "ground_state": {"method": "r²SCAN", "program": "our DFT code", "energy_above_hull_meV_per_atom": 0, "magnetic_order": "none"}, "notes_on_the_results": {"notes": ["Charges from +1 to −1 were calculated, in a supercell of 96 atoms whose images lie 11.4 Å apart. There, at one mean-value k-point, away from Γ, VASP relaxed nine defect structures with PBEsol, and then, with r²SCAN, the best at each charge that the defect held. A relaxation stops, often at its first step in the second functional, once it is predicted to gain under 4 meV more in the first or 8 meV in the second, and that gain is counted. One that runs out of steps may have up to 50 meV left. The size correction (after Kumagai and Oba) uses a static permittivity of 20, from our DFT code's perturbation theory with r²SCAN. That functional gives this crystal a direct gap of only 0.24 eV, so the permittivity is a rough one, from a coarse k-mesh that avoids the points of high symmetry. Of three sites it is on the one that is lowest at a charge of −1, by 0.15 and 0.21 eV in PBEsol. Its other charges were started only there, and on another site its levels may differ. Of the eight sites that As has, only three were calculated.", "VASP then ran HSE06 on two of the defect's structures and on the perfect cell, with the atoms held. Those are the states that were stable in r²SCAN or might become so, and the hybrid hasn't tested any other charge. The valence-band top is the perfect cell's highest level, moved by r²SCAN's step from its k-point to the true top, and the gap of 0.6 eV is HSE06's by our DFT code. These values leave out spin–orbit coupling, which narrows the ground state's gap by 0.08 eV.", "As the Fermi level rises through the gap, the defect's charge goes from 0 to −1. (0/−1) is shallow: no deeper state of its hole was found, and a hydrogen-like model with a calculated band mass of 0.41 free-electron masses binds it by roughly 0.014 eV. No positive state was found to be stable in the gap.", "Counting from the valence-band top, the study from r²SCAN's energies, in the same gap, has (0/−1) shallow, about 0.014 eV from the valence-band top by a hydrogen-like model.", "At a charge of −1, it has 4 Ir at 2.64 Å and 6 Hf at 3.03 Å, where As had 4 Ir at 2.63 Å and 6 Hf at 3.05 Å.", "In HSE06 some of the charge is in a band at a charge of 0, so that state is left out.", "These further numbers aren't settled. A state at a charge of 0 isn't counted, since some of the charge is in a band. If it is counted, then by HSE06's own states, at 0 and −1, (0/−1) lies 0.04 eV above the valence-band top. The energy of so spread a hole depends on the cell. At its one k-point, the perfect crystal's highest filled level lies 0.15 eV below the valence-band top, and the hole gains up to 0.07 eV by exchange with itself.", "The remaining notes are on the crystal's structure and ground state.", "In r²SCAN, a gap as narrow as this crystal's is often half the real one, or less."], "on_the_method": {"known_error": "Only two deep acceptors' levels were checked, which were 0.06 and 0.13 eV deeper than measured."}}, "run_times": {"this_property": ["Our DFT code, r²SCAN single point (24 atoms, 24 k-points): 35 s on 4 vCPUs (AMD EPYC).", "Our DFT code, HSE06 single point with band energies, 2 runs (24 atoms, 40 k-points): 13 min (bands at 5 k-points) and 13 min (bands at 2 k-points) on 32 vCPUs (AMD EPYC).", "Our DFT code, r²SCAN single point with band energies (24 atoms, 40 k-points, bands at 4 k-points): 55 s on 4 vCPUs (AMD EPYC).", "Our DFT code, r²SCAN DFPT permittivity and Born charges with their ground state (24 atoms, 18 k-points): 15 min on 16 vCPUs (AMD EPYC).", "Our DFT code, r²SCAN DFPT Γ-point phonons with their ground state (24 atoms, 18 k-points): 3.0 h on 16 vCPUs (AMD EPYC).", "pydefect, finite-size charge corrections, 9 runs: 3 s each on 4 vCPUs (AMD EPYC), summing to 27 s.", "Its runs, timed or not, include those on the perfect crystal, and the semilocal search for the defect's structures."]}}